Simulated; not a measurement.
{"formula": "AlCrSnO6", "space_group": "P4_2nm", "property": "electric field gradients and quadrupole couplings", "method": {"name": "r²SCAN+U (U = 1 eV on Cr)", "program": "dft", "known_error": "In our tests on 74 crystals, none a known magnet or with a U, 83 quadrupole couplings lay typically 10% from the measured ones, but small ones can be far off, and in four salts with nearly degenerate d orbitals Fe's Mössbauer splittings were mostly 1.6 to 3 times too large."}, "notes": ["The gradients are for atoms at rest. Vzz is the tensor's principal value of largest size. A coupling is the size of eQVzz/h, for the isotope's tabulated quadrupole moment Q (Stone, IAEA, INDC(NDS)-0833, 2021). A site's number counts its element's sites in the structure's order.", "Spin–orbit coupling is left out, which can move the gradients at and beside Sn. In our tests it moved some heavy elements' by next to nothing, and Bi's in Bi₂Se₃ by over half.", "The gradients are those of the magnetic state, whose order, uneven filling of the orbitals or slight distortion can give a site a gradient or an asymmetry that the structure's symmetry forbids. Where it makes a site's atoms differ, the largest is given. An NQR line leaves out the hyperfine field of that order, which would split it.", "The remaining notes are on the crystal's structure and ground state.", "r²SCAN+U can choose the wrong magnetic order, or give one to a crystal that really has none."], "caution": "Some of these results are doubtful; see the notes after them.", "structure": {"cell": {"a": 4.502, "c": 8.921}, "sites": [["Al", "2a", 0, 0, 0], ["Cr", "2a", 0, 0, 0.3314], ["Sn", "2a", 0, 0, 0.6656], ["O", "4c", 0.1824, 0.1824, 0.1677], ["O", "4c", 0.2032, 0.2032, 0.4877], ["O", "4c", 0.2086, 0.2086, 0.8428]], "relaxed_in": "r²SCAN+U (U = 1 eV on Cr)", "starting_structure": "a calculated one from the Alexandria database"}, "values": {"sites": {"Al": {"Vzz_1e21_V_per_m2": 0.71, "asymmetry": 0.4, "Vzz_axis": "at right angles to c", "isotope": "27Al", "quadrupole_coupling_size_MHz": 2.51, "highest_NQR_line_MHz": 0.731}, "Cr": {"Vzz_1e21_V_per_m2": 7.5, "asymmetry": 0.17, "isotope": "53Cr", "quadrupole_coupling_size_MHz": 27.2, "highest_NQR_line_MHz": 13.7}, "Sn": {"Vzz_1e21_V_per_m2": 5.64, "asymmetry": 0.2}, "O1": {"Vzz_1e21_V_per_m2": 4.81, "asymmetry": 0.6, "isotope": "17O", "quadrupole_coupling_size_MHz": 2.98, "highest_NQR_line_MHz": 0.841}, "O2": {"Vzz_1e21_V_per_m2": -5.54, "asymmetry": 0.33, "isotope": "17O", "quadrupole_coupling_size_MHz": 3.43, "highest_NQR_line_MHz": 1.01}, "O3": {"Vzz_1e21_V_per_m2": 5.62, "asymmetry": 0.87, "isotope": "17O", "quadrupole_coupling_size_MHz": 3.48, "highest_NQR_line_MHz": 0.94}}}, "ground_state": {"method": "r²SCAN+U", "program": "dft", "energy_above_hull_meV_per_atom": 117, "magnetic_order": "ferromagnetic", "kind_of_order_is_decided_in_this_method": false}, "notes_on_the_results": {"notes": ["By Löwdin's projections, Al's p orbital along the axis of Vzz holds 0.41 electrons, and the two across it 0.43 each on average. These counts move charge from anions to cations, so they compare only between sites with like neighbours, and to about 0.03 electron. In our tests an imbalance of under 0.2 electron followed the gradient poorly.", "At Cr, Sn, O1, O2 and O3, a coarser mesh of k-points may change the gradient by up to a quarter, or by 0.04 × 10²¹ V/m² where it is small.", "Where the asymmetry is near 1, Vzz's sign and axis say little.", "The remaining notes are on the crystal's structure and ground state.", "The magnetic order is undecided, since the lowest states are too close to rank with confidence.", "The electrons with a U may settle in several states, and this is the lowest that a search found in this cell.", "The crystal comes out as a metal with its U, which suits insulators: a U favours moments, and an order of charges or orbitals that would open a gap can be missed."]}, "run_times": {"this_property": ["r²SCAN+U single point with electric field gradients, 2 runs (18 atoms, spin-polarised): 49 s (486 k-points) and 69 s (980 k-points) on 16 vCPUs (AMD EPYC).", "r²SCAN+U single point (18 atoms, 512 k-points, spin-polarised): 49 s on 16 vCPUs (AMD EPYC).", "Together these used 45 vCPU-minutes."]}}